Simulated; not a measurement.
{"formula": "HfTi2Fe4As4", "space_group": "Pm", "property": "electric field gradients and quadrupole couplings", "method": {"name": "r²SCAN", "program": "dft", "known_error": "In our tests on 74 crystals, none a known magnet or with a U, 83 quadrupole couplings lay typically 10% from the measured ones, but small ones can be far off, and in four salts with nearly degenerate d orbitals Fe's Mössbauer splittings were mostly 1.6 to 3 times too large."}, "notes": ["The gradients are for atoms at rest. Vzz is the tensor's principal value of largest size. A coupling is the size of eQVzz/h, for the isotope's tabulated quadrupole moment Q (Stone, IAEA, INDC(NDS)-0833, 2021). A site's number counts its element's sites in the structure's order.", "Spin–orbit coupling is left out, which can move the gradients at and beside Hf. In our tests it moved some heavy elements' by next to nothing, and Bi's in Bi₂Se₃ by over half.", "The gradients are those of the magnetic state, whose order, uneven filling of the orbitals or slight distortion can give a site a gradient or an asymmetry that the structure's symmetry forbids. Where it makes a site's atoms differ, the largest is given. An NQR line leaves out the hyperfine field of that order, which would split it.", "The remaining notes are on the crystal's structure and ground state.", "r²SCAN puts the magnetic metals Cr, Fe and Co too low in energy beside many of their compounds, so one that has been made can seem unstable, most of all where that element is among its competing phases.", "r²SCAN can give a metal moments that are too large, or that the real one lacks, and can choose the wrong order."], "caution": "Some of these results are doubtful; see the notes after them.", "structure": {"cell": {"a": 6.34, "b": 3.61, "c": 7.5, "beta": 90.59}, "sites": [["Hf", "1a", 0, 0, 0], ["Ti", "1b", 0.1043, 0.5, 0.3465], ["Ti", "1b", 0.5949, 0.5, 0.4972], ["Fe", "1a", 0.4145, 0, 0.2295], ["Fe", "1a", 0.9229, 0, 0.6251], ["Fe", "1b", 0.1603, 0.5, 0.7286], ["Fe", "1b", 0.6797, 0.5, 0.1211], ["As", "1a", 0.3088, 0, 0.5493], ["As", "1a", 0.8017, 0, 0.3189], ["As", "1b", 0.3134, 0.5, 0.0284], ["As", "1b", 0.7638, 0.5, 0.8044]], "relaxed_in": "r²SCAN", "starting_structure": "a calculated one from the Open Quantum Materials Database"}, "values": {"sites": {"Hf": {"Vzz_1e21_V_per_m2": -9.26, "asymmetry": 0.81, "isotope": "177Hf", "quadrupole_coupling_size_MHz": 754, "highest_NQR_line_MHz": 150}, "Ti1": {"Vzz_1e21_V_per_m2": -1.97, "asymmetry": 0.5, "isotope": "49Ti", "quadrupole_coupling_size_MHz": 11.8, "highest_NQR_line_MHz": 2.46}, "Ti2": {"Vzz_1e21_V_per_m2": -2.01, "asymmetry": 0.26, "isotope": "49Ti", "quadrupole_coupling_size_MHz": 12.0, "highest_NQR_line_MHz": 2.56}, "Fe1": {"Vzz_1e21_V_per_m2": -1.8, "asymmetry": 0.26}, "Fe2": {"Vzz_1e21_V_per_m2": -2.86, "asymmetry": 0.81}, "Fe3": {"Vzz_1e21_V_per_m2": -2.46, "asymmetry": 0.06}, "Fe4": {"Vzz_1e21_V_per_m2": -2.68, "asymmetry": 0.56}, "As1": {"Vzz_1e21_V_per_m2": 5.73, "asymmetry": 0.41, "Vzz_axis": "towards a neighbouring Fe", "isotope": "75As", "quadrupole_coupling_size_MHz": 43.1, "highest_NQR_line_MHz": 22.1}, "As2": {"Vzz_1e21_V_per_m2": 4.0, "asymmetry": 0.03, "Vzz_axis": "at 37° to its shortest bond (to Fe)", "isotope": "75As", "quadrupole_coupling_size_MHz": 30.1, "highest_NQR_line_MHz": 15.0}, "As3": {"Vzz_1e21_V_per_m2": 3.82, "asymmetry": 0.14, "Vzz_axis": "at 66° to its shortest bond (to Fe)", "isotope": "75As", "quadrupole_coupling_size_MHz": 28.7, "highest_NQR_line_MHz": 14.4}, "As4": {"Vzz_1e21_V_per_m2": 10.2, "asymmetry": 0.84, "Vzz_axis": "at 50° to its shortest bond (to Fe)", "isotope": "75As", "quadrupole_coupling_size_MHz": 77.0, "highest_NQR_line_MHz": 42.8}}}, "ground_state": {"method": "r²SCAN", "program": "dft", "energy_above_hull_meV_per_atom": 49, "magnetic_order": "antiferromagnetic"}, "notes_on_the_results": {"notes": ["By Löwdin's projections, As1's p orbital along the axis of Vzz holds 1.31 electrons, and the two across it 1.36 each on average; As2's p orbital along the axis of Vzz holds 1.34 electrons, and the two across it 1.35 each on average; As4's p orbital along the axis of Vzz holds 1.23 electrons, and the two across it 1.33 each on average. These counts move charge from anions to cations, so they compare only between sites with like neighbours, and to about 0.03 electron. In our tests an imbalance of under 0.2 electron followed the gradient poorly.", "At Hf, Ti1, Ti2, Fe1, Fe2, Fe3 and Fe4, a coarser mesh of k-points may change the gradient by up to a quarter, or by 0.04 × 10²¹ V/m² where it is small.", "Where the asymmetry is near 1, Vzz's sign and axis say little."]}, "run_times": {"this_property": ["r²SCAN single point with electric field gradients, 2 runs (22 atoms, spin-polarised): 2.5 min (256 k-points) and 5.1 min (504 k-points) on 16 vCPUs (AMD EPYC).", "r²SCAN single point (22 atoms, 256 k-points, spin-polarised): 3.0 min on 16 vCPUs (AMD EPYC).", "Together these used 2.8 vCPU-hours."]}}